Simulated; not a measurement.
{"material": "amorphous SiO₂/largely crystalline HfO₂ with an oxide layer of 50% Ac and 50% P", "family": "dipole layers between amorphous silica and largely crystalline hafnia", "design": {"dopant": "P", "codopant": "Ac", "share": 50}, "added_cations_1e14_per_cm2": {"Ac": 3.63, "P": 3.63}, "method": "Learned potentials made this structure. NEP89 quenched the two films, and PET-MAD relaxed them, and then, with every mass set to 25 u, melted the middle of the stack at 5000 K, held it at 3200 K for 4.5 ps, cooled it to 1400 K in 9 ps and then to 100 K, and relaxed it. r²SCAN at 500 eV (PAW, Γ point, dipole correction) then relaxed it for up to 12 steps, towards 0.12 eV/Å. Atoms tagged 0 stayed where the potentials put them, and those tagged 2 moved as one body. The undoped stacks' and crystalline oxides' values were calculated beforehand in the DFT code, with the same PAW files. A threshold shift is the vacuum step of a blank, which is the same stack with a layer of HfO₂, less this stack's. In trials with P alone, no chain of bonds joined the silica to the hafnia in 3 of 16 cells. The shift of such a cell is that of two separate faces with the oxide between them, and not of a bonded gate stack.", "check_against_measurements": "This method missed its check: for six elements, differences between mean shifts were 0.32 V off, where 0.25 was allowed and predicting no change gives 0.44. That supports a large change's direction, and not its size. The other quantities are unchecked. No measured shift was compared for Ac. No measured shift was compared for P.", "limits": "There is no silicon channel, gate metal or fixed charge, and the layer was put at the interface by hand. The potentials have no explicit long-range electrostatics. PET-MAD's energies favour large dipoles more than r²SCAN's do, so it probably exaggerates differences between layers. The slab's free faces can set its gap. The melt's height is fixed by an assumed volume for each oxide, which the added thickness mostly repeats.", "note": "This is one small glass. Its step scatters from glass to glass by 0.6 to 1.2 V, depending on the layer, so only the mean of many is a prediction. A state's shares are as the DFT code divides it among the atoms, and another division would give other shares.", "zero_of_the_shifts": "The blank only adds HfO₂ to HfO₂, which should shift nothing, yet its vacuum step lies 0.26 ± 0.05 V from that of the stack with no layer, for an unknown cause. So the zero of these shifts is unsure by about that much, and those from the blank were mostly more negative than the measured ones.", "threshold_shift_of_all_cells_V": {"mean": -0.328, "standard_error": 0.091, "cells": 127, "mean_from_the_stack_with_no_layer": -0.067}, "r2SCAN": {"vacuum_step_hafnia_less_silica_eV": -1.724, "slab_gap_eV": 2.516, "highest_filled_state_shares": {"Si": 0.01, "O": 0.92, "Hf": 0.0, "Ac": 0.07, "P": 0.0}, "lowest_empty_state_shares": {"Si": 0.0, "O": 0.45, "Hf": 0.55, "Ac": 0.0, "P": 0.0}, "threshold_shift_V": 0.184, "largest_force_left_eV_per_angstrom": 0.108, "dopants": {"Ac": {"effective_coordination_number": 4.47, "oxygen_bond_angstrom": 2.468, "share_of_its_oxygens_on_Si": 0.2, "share_of_its_oxygens_on_Hf": 0.33}, "P": {"effective_coordination_number": 3.95, "oxygen_bond_angstrom": 1.541, "share_of_its_oxygens_on_Si": 0.06, "share_of_its_oxygens_on_Hf": 0.56}}, "Si_O_Si_bridges": 46, "oxygens_on_one_Si": 4, "O_O_bonds": 0}, "structure_from_the_learned_potentials": {"cell_angstrom": [10.5, 10.5, 31.0], "elements": "Si O Si O O O O Si Si Si O Si Si O O O O O Si O O O Si Si O O Si O O Si Si O Si O O O O O Si O O Si O O O O O Si Si O O O O Si Si O O O O O O Si Si O O O O Si O Si O O O Hf Hf O Hf Hf O Hf Hf O O O O O O O O O Hf Hf Hf O O O O O O O Hf Hf Hf Hf O O O O Hf O O O Hf O O Hf O O O O O Hf O O O O O Hf O O O O Hf O Hf Hf Hf Hf O O O O O Hf Ac P Ac O O O O O O O O Ac O O O O O P P O O O Ac P", "tags": "111110010000110110011101010101100001001110000101001011000001110010111011222111211211211111222111121211121212111112122212112122121112111112111221111111111111111111111111", "positions_angstrom": [[6.347, 6.91, 9.949], [0.041, 10.428, 12.648], [2.351, 5.264, 12.022], [3.806, 9.352, 14.516], [7.253, 0.305, 10.225], [4.228, 0.771, 6.395], [3.615, 0.023, 8.75], [10.35, 6.634, 10.602], [8.544, 1.323, 6.511], [1.654, 8.799, 7.015], [7.317, 7.693, 6.492], [6.32, 3.353, 6.547], [7.699, 5.798, 12.242], [7.363, 6.561, 13.618], [10.498, 6.438, 8.936], [6.378, 5.952, 11.272], [8.878, 6.239, 11.196], [3.289, 8.769, 6.846], [4.272, 9.977, 7.365], [6.593, 8.379, 10.488], [0.298, 2.446, 11.659], [8.667, 3.705, 15.764], [1.027, 1.058, 6.226], [5.759, 2.886, 9.636], [3.034, 5.487, 8.412], [7.161, 3.064, 10.45], [7.544, 6.204, 7.135], [10.497, 8.185, 11.123], [8.376, 9.32, 8.375], [5.116, 1.267, 12.17], [7.475, 2.853, 12.039], [3.107, 3.1, 7.521], [0.102, 6.146, 7.357], [7.594, 2.522, 5.962], [7.888, 10.376, 6.095], [8.538, 1.662, 12.315], [9.104, 5.886, 6.828], [1.35, 9.315, 8.557], [1.616, 2.711, 10.74], [9.811, 0.389, 10.245], [0.905, 5.705, 11.41], [2.081, 4.222, 8.056], [1.308, 1.248, 7.832], [0.946, 4.78, 7.049], [2.177, 1.953, 5.448], [2.49, 3.611, 11.793], [8.712, 1.345, 8.155], [6.986, 9.654, 11.343], [7.343, 9.203, 7.095], [6.665, 4.953, 6.555], [4.896, 1.807, 10.618], [1.139, 9.95, 5.968], [5.73, 10.242, 12.187], [4.057, 5.614, 9.61], [8.544, 0.18, 9.279], [5.803, 9.532, 7.487], [6.145, 2.661, 8.026], [0.892, 7.412, 6.707], [7.179, 6.339, 8.714], [7.345, 6.092, 17.579], [1.404, 3.612, 9.414], [9.926, 1.09, 11.714], [2.012, 0.276, 8.943], [4.918, 3.121, 5.71], [3.42, 5.955, 11.025], [10.025, 1.533, 5.866], [2.008, 1.167, 10.32], [9.88, 8.911, 12.479], [4.898, 4.239, 9.672], [3.613, 2.255, 6.221], [4.884, 6.944, 9.294], [8.284, 9.282, 12.203], [2.066, 9.586, 23.703], [9.072, 7.915, 24.833], [0.333, 5.478, 23.225], [0.576, 3.166, 17.403], [9.067, 2.601, 22.651], [7.749, 5.086, 19.337], [9.082, 4.489, 23.73], [0.529, 5.89, 19.367], [3.896, 4.404, 19.719], [7.323, 6.67, 24.961], [1.762, 4.309, 19.712], [7.368, 1.109, 22.484], [5.571, 1.523, 24.407], [1.795, 1.837, 20.546], [6.925, 0.554, 18.552], [9.627, 4.398, 19.843], [0.42, 6.349, 21.341], [5.557, 1.32, 20.796], [3.814, 0.188, 24.24], [7.315, 0.187, 24.252], [5.57, 7.924, 24.826], [5.868, 4.559, 19.694], [3.845, 3.59, 21.904], [8.224, 3.301, 18.23], [2.012, 9.869, 20.078], [3.825, 9.11, 25.543], [3.884, 6.165, 21.162], [9.073, 1.519, 24.423], [0.223, 0.17, 20.61], [9.032, 10.179, 17.745], [0.296, 2.844, 19.206], [3.833, 5.482, 23.223], [9.013, 9.652, 19.812], [2.072, 1.523, 24.405], [7.395, 6.233, 21.212], [2.062, 7.016, 23.026], [7.372, 0.394, 20.519], [3.639, 1.083, 22.403], [9.097, 1.661, 20.689], [4.058, 8.926, 21.131], [2.039, 2.587, 22.624], [5.583, 4.496, 23.72], [4.077, 2.466, 18.939], [0.312, 0.185, 24.25], [5.563, 7.015, 23.021], [3.823, 6.668, 24.964], [0.089, 0.786, 18.649], [0.318, 9.105, 25.552], [0.223, 8.859, 21.547], [5.518, 7.602, 20.991], [7.312, 9.108, 25.552], [2.279, 0.722, 15.235], [2.082, 4.493, 23.722], [0.323, 6.664, 24.97], [7.316, 3.581, 22.148], [7.338, 5.48, 23.223], [5.912, 7.592, 18.967], [4.064, 10.414, 18.443], [10.393, 9.064, 16.951], [5.572, 9.588, 23.691], [3.584, 0.721, 20.262], [3.52, 5.487, 18.054], [5.274, 1.365, 17.659], [8.959, 7.828, 21.077], [5.607, 2.529, 22.575], [2.069, 7.918, 24.832], [6.5, 2.636, 16.625], [0.311, 3.572, 22.22], [0.346, 1.067, 22.471], [9.076, 7.012, 23.025], [9.066, 9.582, 23.706], [2.129, 8.048, 21.178], [0.733, 3.087, 15.085], [8.027, 2.785, 16.777], [4.599, 7.075, 14.265], [3.899, 1.115, 13.305], [9.155, 6.844, 19.359], [2.862, 5.762, 13.44], [0.116, 5.072, 14.425], [8.692, 1.364, 16.622], [2.682, 4.456, 15.944], [1.076, 5.923, 17.321], [7.111, 8.939, 21.242], [9.312, 6.538, 15.335], [5.651, 7.507, 16.416], [2.937, 6.999, 16.157], [10.055, 8.097, 13.81], [7.663, 8.592, 17.392], [7.976, 4.242, 12.641], [3.656, 0.367, 14.707], [2.548, 5.652, 16.84], [4.704, 0.828, 15.758], [6.128, 2.354, 12.807], [1.868, 7.431, 19.342], [2.179, 9.079, 17.381], [6.614, 7.484, 17.581]]}, "structure_after_r2SCAN": {"cell_angstrom": [10.5, 10.5, 31.0], "elements": "Si O Si O O O O Si Si Si O Si Si O O O O O Si O O O Si Si O O Si O O Si Si O Si O O O O O Si O O Si O O O O O Si Si O O O O Si Si O O O O O O Si Si O O O O Si O Si O O O Hf Hf O Hf Hf O Hf Hf O O O O O O O O O Hf Hf Hf O O O O O O O Hf Hf Hf Hf O O O O Hf O O O Hf O O Hf O O O O O Hf O O O O O Hf O O O O Hf O Hf Hf Hf Hf O O O O O Hf Ac P Ac O O O O O O O O Ac O O O O O P P O O O Ac P", "tags": "111110010000110110011101010101100001001110000101001011000001110010111011222111211211211111222111121211121212111112122212112122121112111112111221111111111111111111111111", "positions_angstrom": [[6.347, 6.894, 9.952], [0.063, 10.433, 12.616], [2.291, 5.252, 12.048], [3.792, 9.172, 14.216], [7.253, 0.29, 10.212], [4.228, 0.771, 6.395], [3.615, 0.023, 8.75], [10.361, 6.654, 10.563], [8.544, 1.323, 6.511], [1.654, 8.799, 7.015], [7.317, 7.693, 6.492], [6.32, 3.353, 6.547], [7.771, 5.749, 12.169], [7.535, 6.532, 13.534], [10.498, 6.438, 8.936], [6.379, 5.941, 11.283], [8.889, 6.195, 11.086], [3.289, 8.769, 6.846], [4.272, 9.977, 7.365], [6.622, 8.355, 10.5], [0.248, 2.44, 11.608], [8.904, 3.422, 15.329], [1.027, 1.058, 6.226], [5.756, 2.881, 9.615], [3.034, 5.487, 8.412], [7.163, 3.028, 10.416], [7.544, 6.204, 7.135], [10.469, 8.215, 11.029], [8.376, 9.32, 8.375], [5.099, 1.229, 12.072], [7.456, 2.806, 12.006], [3.107, 3.1, 7.521], [0.102, 6.146, 7.357], [7.594, 2.522, 5.962], [7.888, 10.376, 6.095], [8.503, 1.603, 12.282], [9.104, 5.886, 6.828], [1.35, 9.315, 8.557], [1.596, 2.708, 10.732], [9.82, 0.368, 10.223], [0.921, 5.732, 11.327], [2.081, 4.222, 8.056], [1.308, 1.248, 7.832], [0.946, 4.78, 7.049], [2.177, 1.953, 5.448], [2.44, 3.586, 11.817], [8.712, 1.345, 8.155], [7.022, 9.641, 11.339], [7.343, 9.203, 7.095], [6.665, 4.953, 6.555], [4.888, 1.779, 10.534], [1.139, 9.95, 5.968], [5.76, 10.227, 12.16], [4.051, 5.603, 9.618], [8.544, 0.18, 9.279], [5.803, 9.532, 7.487], [6.145, 2.661, 8.026], [0.892, 7.412, 6.707], [7.179, 6.339, 8.714], [7.543, 5.774, 17.092], [1.4, 3.604, 9.403], [9.905, 1.07, 11.685], [2.012, 0.276, 8.943], [4.918, 3.121, 5.71], [3.415, 5.885, 11.032], [10.025, 1.533, 5.866], [2.001, 1.166, 10.316], [9.921, 8.903, 12.427], [4.918, 4.246, 9.651], [3.613, 2.255, 6.221], [4.873, 6.947, 9.327], [8.312, 9.278, 12.207], [2.336, 9.216, 23.207], [9.342, 7.544, 24.337], [0.603, 5.108, 22.729], [0.726, 3.008, 17.075], [9.332, 2.229, 22.159], [7.988, 4.732, 18.84], [9.352, 4.118, 23.234], [0.799, 5.484, 18.865], [4.144, 4.044, 19.27], [7.593, 6.299, 24.465], [2.016, 3.937, 19.353], [7.645, 0.735, 21.998], [5.84, 1.152, 23.911], [2.069, 1.448, 20.09], [7.23, 0.226, 18.087], [9.833, 4.044, 19.451], [0.658, 5.984, 20.854], [5.84, 0.95, 20.322], [4.083, -0.184, 23.744], [7.584, -0.184, 23.756], [5.84, 7.552, 24.331], [6.125, 4.2, 19.269], [4.114, 3.211, 21.444], [8.419, 2.969, 17.769], [2.296, 9.489, 19.597], [4.095, 8.738, 25.047], [4.153, 5.794, 20.701], [9.343, 1.148, 23.927], [0.514, -0.215, 20.118], [9.307, 9.851, 17.261], [0.506, 2.488, 18.822], [4.103, 5.111, 22.727], [9.298, 9.282, 19.34], [2.342, 1.152, 23.909], [7.675, 5.872, 20.73], [2.331, 6.645, 22.53], [7.656, 0.017, 20.031], [3.918, 0.704, 21.922], [9.368, 1.299, 20.208], [4.333, 8.561, 20.67], [2.312, 2.212, 22.127], [5.853, 4.125, 23.224], [4.338, 2.105, 18.509], [0.582, -0.186, 23.754], [5.833, 6.644, 22.525], [4.092, 6.297, 24.468], [0.359, 0.444, 18.175], [0.588, 8.734, 25.056], [0.494, 8.486, 21.072], [5.792, 7.252, 20.515], [7.582, 8.737, 25.056], [2.386, 0.508, 15.137], [2.352, 4.122, 23.226], [0.593, 6.293, 24.474], [7.583, 3.206, 21.673], [7.608, 5.108, 22.727], [6.197, 7.264, 18.533], [4.401, 10.059, 18.002], [10.621, 8.665, 16.539], [5.842, 9.217, 23.195], [3.864, 0.346, 19.78], [3.769, 5.066, 17.623], [5.55, 1.05, 17.23], [9.249, 7.44, 20.558], [5.879, 2.152, 22.079], [2.339, 7.548, 24.336], [6.769, 2.255, 16.115], [0.58, 3.186, 21.747], [0.604, 0.677, 21.981], [9.346, 6.641, 22.529], [9.336, 9.212, 23.21], [2.399, 7.671, 20.686], [0.907, 2.824, 14.676], [8.284, 2.459, 16.303], [4.851, 6.95, 13.806], [3.805, 1.01, 13.088], [9.44, 6.474, 18.832], [2.885, 5.81, 13.389], [0.367, 4.841, 13.955], [8.999, 1.066, 16.145], [2.935, 4.098, 15.509], [1.358, 5.611, 16.846], [7.387, 8.571, 20.772], [9.634, 6.277, 15.12], [5.855, 7.324, 16.02], [3.294, 6.67, 15.823], [10.193, 8.027, 13.684], [7.944, 8.257, 16.963], [7.988, 4.194, 12.563], [3.698, 0.176, 14.455], [2.839, 5.307, 16.381], [4.87, 0.6, 15.366], [6.083, 2.329, 12.74], [2.127, 7.028, 18.888], [2.448, 8.762, 16.878], [6.856, 7.188, 17.122]]}, "run_times": ["melt and quench of 2 cells with the learned potential PET-MAD, 64 runs (168 atoms): 2,144 to 7,727 s each on 4 vCPUs (AMD EPYC, Intel Xeon).", "r²SCAN relaxation, 127 runs (168 atoms): 392 to 2,006 s each on 16 vCPUs (AMD EPYC, Intel Xeon).", "HSE06 single point, 4 runs (168 atoms): 931 to 1,715 s each on 16 vCPUs (AMD EPYC, Intel Xeon)."]}